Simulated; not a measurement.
{"formula": "K3Na2AlF9", "space_group": "P-3m1", "property": "optical response and colour of a metal", "method": {"name": "r²SCAN", "program": "dft", "known_error": "In our tests on 21 metals, its reflectance near 633 nm missed the measured one by 4 percentage points in the median, but by 19 to 28 in copper, TiN and AuAl₂, and in an earlier test by 38 in VN."}, "notes": ["The spectrum is that of independent particles, without local fields or spin–orbit coupling. The free electrons' damping isn't calculated, but taken as 0.1 eV. The transitions between bands are smeared by 0.1 eV, and their lifetimes, which would smooth peaks and dips, are left out.", "A reflectance is a flat surface's at normal incidence, and the colour is that of its mirror reflection in daylight. They and ε are means over polarisations. The film is free-standing and has that mean ε, and the sunlight is AM1.5G. The sphere is far smaller than the wavelength, and a value for a range is a mean over photon energy.", "These are the figures of the magnetic order that is given, and can change much with that order. The plasma energy and colour can be far off if the moments are false.", "The lowest plasmon is taken as the first energy at which ε₁ rises through zero with an ε₂ under 2, or under 5 if that zero is sharp. The strongest peak of energy loss can lie far higher.", "The remaining notes are on the crystal's structure and ground state.", "r²SCAN can give a metal moments that are too large, or that the real one lacks, and can choose the wrong order."], "caution": "The crystal's structure or ground state is in some doubt; see the notes after the results.", "values": {"unscreened_plasma_energy_of_free_electrons_eV": 0.7, "least_unscreened_plasma_energy_over_polarisations_eV": 0.02, "polarisation_of_plasmon_and_onset": "across c", "lowest_plasmon_eV": 1.3, "interband_onset_eV": null, "width_of_clear_window_above_plasmon_eV": 10.11, "reflectance_percent": {"450 nm": 2, "550 nm": 1, "633 nm": 1, "650 nm": 1}, "permittivity_at_633_nm": {"ε1": 1.4, "ε2": 0.02}, "interband_ε2": {"0.5 eV": 6.4, "0.75 eV": 1.5, "1 eV": 0.57, "1.25 eV": 0.21, "1.5 eV": 0.05, "2 eV": 0.01, "3 eV": 0.01, "5 eV": 0.0}, "colour_CIELAB": {"L*": 11, "a*": -1, "b*": -5, "C*": 5}, "sunlight_absorbed_by_an_opaque_piece_percent": 88, "daylight_through_a_10_nm_film_percent": 100, "width_of_hyperbolic_range_eV": 0.51, "absorption_of_a_small_sphere_in_water_um2_per_um3": {"400 to 700 nm": 0.1, "700 to 1350 nm": 3.6}, "mean_interband_ε2_from_800_to_2500_nm": 1.3}, "structure": {"cell": {"a": 5.718, "c": 7.389}, "sites": [["K", "1a", 0, 0, 0], ["K", "2d", "1/3", "2/3", 0.3292], ["Na", "2d", "1/3", "2/3", 0.8014], ["Al", "1b", 0, 0, 0.5], ["F", "3e", 0.5, 0, 0], ["F", "6i", 0.149, 0.851, 0.6413]], "relaxed_in": "r²SCAN", "starting_structure": "a calculated one from the Alexandria database"}, "ground_state": {"method": "r²SCAN", "program": "dft", "energy_above_hull_meV_per_atom": 44, "magnetic_order": "ferromagnetic", "kind_of_order_is_decided_in_this_method": false}, "notes_on_the_results": {"notes": ["The free electrons' plasma energy is 0.70 eV (0.9 across c and 0.0 along c). The plasmon is given for light polarised across c, where the crystal conducts best. With the transitions between bands, the lowest plasmon lies at 1.30 eV, where that polarisation's ε₁ rises through zero and ε₂, with the free electrons' part, is 0.25. By axis, the lowest plasmons are: 1.30 eV across c and none under 8 eV along c.", "For light polarised across c, the ε₂ of the transitions between bands is already over 1 at 0.3 eV, the lowest energy that is looked at, so no onset is given. But it falls under 1 higher up. Counting only energies below 5 eV, it stays there longest from 0.96 eV, and that stretch ends at 11.42 eV. It stays under 1 from the plasmon up to 11.42 eV, which is a clear window of 10.11 eV.", "At 633 nm, depending on the polarisation, it reflects 0% across c and 3% along c, a contrast of 2 points by the unrounded values.", "Between 0.5 and 5 eV, a small sphere of it in water absorbs with its most prominent peak at 0.81 eV, where its cross-section for each volume is 25 μm² per μm³ and ε is −2.7 + 2.0i for the polarisation that absorbs most. The sphere's plasmon needs ε₁ near −3.5 and a small ε₂.", "From 0.63 eV to 1.14 eV the crystal is hyperbolic: ε₁ is negative for one polarisation and positive for another, and in both larger in size than ε₂. The loss matters least at 0.92 eV, where ε is −1.8 + 1.2i across c and 1.8 + 0.05i along c. Its lower end is set by the negative ε₁, and just beyond it ε is −5.6 + 5.7i across c. Its upper end is set by the negative ε₁, and just beyond it ε is −0.51 + 0.53i across c.", "The remaining notes are on the crystal's structure and ground state.", "The magnetic order is undecided, since the lowest states are too close to rank with confidence.", "The ground state's Fermi level lies about 0.2 eV below a gap of about 7.7 eV, with 1 hole between them for every 15 atoms. The crystal's carriers and moments are those of holes in its anions' p bands. A functional without exact exchange spreads such holes too far, and so can a hybrid on the same symmetric structure. A real crystal would probably trap them, on single anions or in bonds between two, and not be a magnetic metal."]}, "run_times": {"this_property": ["r²SCAN single point with independent-particle optics (15 atoms, 486 k-points, 121 bands, k·p interpolation between the k-points, spin-polarised): 58 s on 16 vCPUs (Intel Xeon)."]}}